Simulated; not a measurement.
{"formula": "La2Ni2Ge3", "space_group": "Cmcm", "property": "relaxed structure and formation energy", "method": {"name": "r²SCAN", "program": "dft", "known_error": "On alloys and other crystals with few anions or none in our tests, it missed measured formation enthalpies by 0.05 eV per atom and volumes by 1.5% on average. Its competing phases and elements may have used any of our builds. Put on one zero, their energies agreed within 0.13 meV per atom in nine of ten, but about one magnetic run in fifty ended in another state."}, "notes": ["A learned potential took the relaxation's first steps, and DFT finished it. No distortion of lower symmetry was looked for, except any that an order of spins or orbitals brings, so the crystal may be unstable against one.", "The hull is built from a list of measured and predicted phases of these elements, in the same method. Most of those were relaxed by a learned potential and then loosely by DFT, which in a few left the potential's cell as it was.", "In our tests the cohesive energies of 22 transition metals missed by 0.4 eV per atom on average, and a compound carries its elements' errors in proportion.", "The states at the Fermi level are averaged over about 0.1 eV.", "A label such as La1 counts that element's sites, in the structure's order.", "The formation energy is relative to double hcp La, ferromagnetic fcc Ni and diamond Ge.", "Our list of phases has no other structure of this formula, so none was compared."], "structure": {"cell": {"a": 4.366, "b": 18.402, "c": 6.858}, "sites": [["La", "4c", 0, 0.0529, 0.25], ["La", "4c", 0, 0.8387, 0.25], ["Ni", "8f", 0, 0.3008, 0.5556], ["Ge", "4c", 0, 0.2224, 0.25], ["Ge", "8f", 0, 0.4346, 0.0644]], "relaxed_in": "r²SCAN", "before_relaxation": {"source": "a calculated one from the Alexandria database", "space_group": "Cmcm", "cell": {"a": 4.376, "b": 18.438, "c": 6.903}, "sites": [["La", "4c", 0, 0.0521, 0.25], ["La", "4c", 0, 0.8388, 0.25], ["Ni", "8f", 0, 0.3021, 0.5556], ["Ge", "4c", 0, 0.2219, 0.25], ["Ge", "8f", 0, 0.4343, 0.0636]]}}, "values": {"formation_energy_eV_per_atom": -0.681, "energy_above_hull_meV_per_atom": 114, "cohesive_energy_eV_per_atom": 4.8, "band_gap_eV": 0.0, "states_at_fermi_level_per_eV_per_atom": 0.42, "unenhanced_sommerfeld_coefficient_mJ_per_K2_per_mol_of_atoms": 1.0, "density_g_per_cm3": 7.39, "volume_Å3_per_atom": 19.68, "magnetic_order": "none", "dimensions_of_bonding": 3, "is_polar": false, "nearest_neighbours_Å": {"Ni–Ge": 2.54, "Ge–Ge": 2.55, "La–Ni": 2.89, "La–Ge": 3.06}, "neighbours": {"La1": "9 Ge (4 at 3.08, 1 at 3.12 and 4 at 3.33 Å), 4 Ni at 3.71 Å and 5 La (3 at 3.94 and 2 at 3.97 Å)", "La2": "6 Ni (2 at 2.89 and 4 at 3.11 Å), 6 Ge (2 at 3.06 and 4 at 3.08 Å) and 3 La (1 at 3.94 and 2 at 3.97 Å) [2 more Ge at 3.61 Å]", "Ni": "4 Ge (1 at 2.54, 2 at 2.59 and 1 at 2.60 Å), 3 Ni (1 at 2.67 and 2 at 2.97 Å) and 3 La (1 at 2.89 and 2 at 3.11 Å)", "Ge1": "6 Ni (2 at 2.54 and 4 at 2.59 Å) and 3 La (2 at 3.06 and 1 at 3.12 Å) [2 more La at 3.61 Å]", "Ge2": "2 Ge at 2.55 and 2.56 Å, 1 Ni at 2.60 Å and 6 La (4 at 3.08 and 2 at 3.33 Å)"}, "lowest_mixture_of_other_formulas": [{"formula": "La3Ni2Ge4", "space_group": "C2/m", "share_of_atoms": 0.643, "formation_energy_eV_per_atom": -0.847, "structure_is_from": "Alexandria"}, {"formula": "LaNi2Ge2", "space_group": "I4/mmm", "share_of_atoms": 0.357, "formation_energy_eV_per_atom": -0.701, "structure_is_from": "the Materials Project"}], "energy_above_that_mixture_meV_per_atom": 114}, "notes_on_the_results": {"notes": ["No lower state came from starting with parallel or opposed spins."]}, "run_times": {"relaxation_and_ground_state": ["The learned potential PET-OMat, first guess at the structure, which DFT may not use (14 atoms): 11 s on 4 vCPUs (AMD EPYC).", "r²SCAN single point, 7 runs (14 atoms): from 21 s (120 k-points, light settings) to 73 s (120 k-points, spin-polarised, light settings) on 4 vCPUs (Intel Xeon), summing to 5.3 min.", "r²SCAN single point, 4 runs: from 12 s (14 atoms, 120 k-points, spin-polarised, light settings) to 28 s (14 atoms, 360 k-points) on 16 vCPUs, summing to 78 s.", "r²SCAN relaxation (14 atoms, 162 k-points, 6 steps): 28 s on 16 vCPUs (Intel Xeon).", "r²SCAN single point with band energies (14 atoms, 162 k-points, bands at 166 k-points): 37 s on 16 vCPUs (Intel Xeon).", "Together these used 60 vCPU-minutes."]}}